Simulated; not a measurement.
{"reaction": "Ta(SiH3)F4 → TaF4 + SiH3", "what": "Loss of SiH3 from tetrafluoro(silyl)tantalum as a radical, in the gas", "ligands": {"SiH3": "silyl"}, "about": "Each species is calculated as one uncharged molecule in vacuum, in its lowest form found, whatever its form in a real solid, liquid or vapour. Molecules are chosen to fill series, and some have never been made.", "series": ["Loss of X from TaF4X as a radical, in the gas"], "method": {"program": "The DFT code, in Gaussian basis sets, with all electrons and scalar relativity (X2C).", "structures": "Shapes, conformers and spins were searched with the learned potential OrbMol-v2. The lowest few of each spin were then relaxed in PBE0-D3(BJ), which also gave the harmonic vibrations. That used x2c-TZVPPall on C and H, and the energies' basis on other atoms.", "energies": "Single points on those structures, each with a search for lower electronic states, in x2c-TZVPPall (quadruple zeta from K on) with added diffuse functions, and with no counterpoise correction. Open shells are unrestricted, and so is a singlet where that lowers it. Each species has the spin that is lowest in ωB97M-V, which is the main method. ωB97M(2) is a double hybrid. Its second-order term can fail badly for a partly filled d shell, above all in the first row.", "CCSD(T)": "On restricted Hartree–Fock orbitals, in x2c-TZVPPall, plus MP2's change on going to x2c-QZVPPall with added diffuse functions. Hf to Hg instead have cc-pwCVTZ-PP and cc-pwCVQZ-PP, with core potentials. The valence is correlated, with any shells just under it, and the rest is frozen. It isn't extrapolated to a complete basis.", "thermal_terms": "An ideal gas at 1 bar, of rigid rotors with PBE0-D3(BJ)'s unscaled harmonic vibrations. The entropy of modes under about 100 cm⁻¹ is damped by Grimme's formula. Only one conformer counts, so entropies and free energies of floppy molecules are rough. All the methods share these terms, and the spin–orbit shift.", "charges_and_bond_orders": "Intrinsic charges and spin populations come from the DFT code's own form of intrinsic atomic orbitals, and bond orders are Wiberg–Mayer indices in similar orbitals.", "spin_orbit_coupling": "Its shift is that of self-consistent two-component PBE0, in a triple-zeta basis with spin–orbit core potentials on heavy atoms. A light degenerate radical has its first-order lowering instead, and a free F, Cl or Br atom has its hydride's shift plus that lowering (an atom's from the DFT code's built-in PBE atom)."}, "check_against_measurements": "This reaction counts as unchecked, as the check had too few cases like it. On 30 measured transition metals' bond enthalpies (nearly all to F, Cl or methyl, and none of them to Zr or Hf), ωB97M-V is off by a mean of 18 kJ/mol (4.8%), and passes the marks that were set beforehand.", "check_of_the_search": "Of 139 random reactions that were searched again, with 2.5 times the effort and other random starts, 0 of 263 species and 2 of 32 saddles came out over 4 kJ/mol lower. The largest fall in a barrier was 41 kJ/mol (13%). The reaction enthalpies moved by a mean of 0.1 kJ/mol (0.04%). That leaves out 1 whose repeat hadn't ended.", "products_less_reactants": {"enthalpy_at_298_K_kJ_per_mol": {"ωB97M-V": 223.5, "PBE0-D3(BJ)": 219.4, "r²SCAN-D4": 214.7, "ωB97M(2)": 227.6, "CCSD(T)": 225.5}, "agreement": "The 5 values agree on its sign. They span 13 kJ/mol, or 6% of ωB97M-V's.", "its_parts_kJ_per_mol": {"ωB97M-V electronic energy": 232.0, "spin–orbit shift": -0.6, "PBE0-D3(BJ) zero-point energy": -9.7, "heating to 298 K": 1.7}, "PBE0-D3(BJ)_entropy_at_298_K_J_per_mol_K": 152, "ωB97M-V_Gibbs_energy_at_1_bar_kJ_per_mol": {"298 K": 178, "500 K": 146, "700 K": 115}, "D3(BJ)_dispersion's_part_of_PBE0's_value_kJ_per_mol": 7.7}, "the_broken_bond_in_PBE0-D3(BJ)": {"ligand": "SiH3", "distances_Å": {"Ta–Si": 2.646}, "bond_order": 0.94, "relaxed_force_constant_N_per_m": 136, "ligand's_intrinsic_charge_e": -0.1, "ligand's_Bader_charge_e": -0.03, "electronic_energy_to_part_the_unrelaxed_fragments_kJ_per_mol": 253, "their_relaxation_afterwards_kJ_per_mol": {"the rest": -25, "the ligand": -1}}, "ceilings_on_the_rate": {"method": "A rough ceiling, as no path was searched: the equilibrium constant, times the rate at which the two products would rejoin if every collision of hard spheres 5 Å across did so, and at most kT/h. A barrier to rejoining, a change of spin or the need to line up makes the real rate lower, perhaps by powers of ten. It's the forward rate alone, in the high-pressure limit, so a small molecule at a reactor's pressure can be far slower, and a surface far faster. The rates aren't checked against measurements, and an error of 10 kJ/mol changes one 8-fold at 300 °C. The methods share their entropies, whose error can be tenfold too, and isn't in the spread.", "200 °C": {"log10_of_the_rate_per_s": {"ωB97M-V": -6.8, "PBE0-D3(BJ)": -6.3, "r²SCAN-D4": -5.8, "ωB97M(2)": -7.2, "CCSD(T)": -7.0}, "spread_across_methods_in_powers_of_ten": 1.4, "in_ωB97M-V": {"set_by": "the products' parting", "ΔH_kJ_per_mol": 222, "log10_of_the_prefactor_of_exp(−ΔH/RT)_per_s": 17.7}}, "300 °C": {"log10_of_the_rate_per_s": {"ωB97M-V": -2.5, "PBE0-D3(BJ)": -2.1, "r²SCAN-D4": -1.7, "ωB97M(2)": -2.8, "CCSD(T)": -2.7}, "spread_across_methods_in_powers_of_ten": 1.2, "in_ωB97M-V": {"set_by": "the products' parting", "ΔH_kJ_per_mol": 220, "log10_of_the_prefactor_of_exp(−ΔH/RT)_per_s": 17.6}}, "400 °C": {"log10_of_the_rate_per_s": {"ωB97M-V": 0.5, "PBE0-D3(BJ)": 0.9, "r²SCAN-D4": 1.2, "ωB97M(2)": 0.2, "CCSD(T)": 0.4}, "spread_across_methods_in_powers_of_ten": 1.0, "in_ωB97M-V": {"set_by": "the products' parting", "ΔH_kJ_per_mol": 219, "log10_of_the_prefactor_of_exp(−ΔH/RT)_per_s": 17.5}}}, "species": [{"species": "Ta(SiH3)F4", "name": "tetrafluoro(silyl)tantalum", "formula": "H3F4SiTa", "spin": "singlet", "starts_relaxed": {"by the learned potential": 16, "by DFT, until clearly higher": 1}, "in_PBE0-D3(BJ)": {"bonds_to_the_centre": [{"ligand": "SiH3", "count": 1, "distances_Å": {"Ta–Si": 2.646}, "bond_order": 0.94, "relaxed_force_constant_N_per_m": 136, "ligand's_intrinsic_charge_e": -0.1}, {"ligand": "F", "count": 2, "distances_Å": {"Ta–F": 1.87}, "bond_order": 0.82, "relaxed_force_constant_N_per_m": 451, "ligand's_intrinsic_charge_e": -0.47}, {"ligand": "F", "count": 2, "distances_Å": {"Ta–F": 1.844}, "bond_order": 0.87, "relaxed_force_constant_N_per_m": 483, "ligand's_intrinsic_charge_e": -0.44}], "angles_degrees": {"F–Ta–F": [92, 93, 131, 168], "F–Ta–Si": [83, 85, 114, 115]}, "centre's_charge_e": {"intrinsic": 1.91, "Bader": 2.68}, "dipole_moment_D": 0.35, "highest_filled_level_eV": -8.39, "orbital_gap_eV": 5.92, "zero_point_energy_kJ_per_mol": 86.8, "entropy_at_298_K_J_per_mol_K": 406, "strongest_harmonic_infrared_bands_[cm⁻¹,km/mol]": [[660, 238], [704, 149], [721, 112], [843, 230], [2238, 69]], "atoms_Å": "Ta 0.000 0.000 0.000; Si 1.047 2.040 -1.321; H 0.625 1.872 -2.739; H 0.478 3.306 -0.792; H 2.528 2.071 -1.241; F 1.746 -0.665 0.057; F -1.588 0.951 -0.278; F -0.568 -1.392 -1.069; F -0.074 0.227 1.827"}}, {"species": "TaF4", "name": "tantalum tetrafluoride", "formula": "F4Ta", "spin": "doublet", "⟨S²⟩_in_ωB97M-V": 0.751, "starts_relaxed": {"by the learned potential": 16, "by DFT, until clearly higher": 5}, "in_PBE0-D3(BJ)": {"bonds_to_the_centre": [{"ligand": "F", "count": 4, "distances_Å": {"Ta–F": 1.857}, "bond_order": 0.85, "relaxed_force_constant_N_per_m": 473, "ligand's_intrinsic_charge_e": -0.47}], "angles_degrees": {"F–Ta–F": [97, 140]}, "centre's_charge_e": {"intrinsic": 1.87, "Bader": 2.7}, "centre's_intrinsic_spin_population": 0.96, "dipole_moment_D": 0.0, "highest_filled_level_eV": -6.6, "orbital_gap_eV": 3.92, "zero_point_energy_kJ_per_mol": 21.7, "entropy_at_298_K_J_per_mol_K": 340, "strongest_harmonic_infrared_bands_[cm⁻¹,km/mol]": [[161, 44], [672, 56], [682, 401]], "atoms_Å": "Ta 0.000 0.000 0.000; F 0.083 1.720 -0.693; F -1.391 0.309 1.191; F 1.829 -0.321 0.011; F -0.521 -1.708 -0.510"}}, {"species": "SiH3", "name": "silyl radical", "formula": "H3Si", "smiles": "[SiH3]", "spin": "doublet", "⟨S²⟩_in_ωB97M-V": 0.751}], "run_times": ["search over shapes, conformers and spins, with the learned potential OrbMol-v2, 3 runs (4 to 9 atoms): 11 to 34 s each on 4 vCPUs (AMD EPYC).", "PBE0-D3(BJ) relaxations and vibrations, in the DFT code, 3 runs (4 to 9 atoms): 9 to 732 s each on 4 vCPUs (AMD EPYC).", "single points in four functionals, with PBE0's charges and bond orders, in the DFT code, 3 runs (4 to 9 atoms): 11 to 138 s each on 4 vCPUs (AMD EPYC).", "PBE0 single points without and with spin–orbit coupling, in the DFT code, 3 runs (4 to 9 atoms): 4 to 18 s each on 4 vCPUs (AMD EPYC).", "CCSD(T) in a triple-zeta basis, and MP2 in a quadruple-zeta one, in the DFT code (9 atoms): 115 s on 16 vCPUs (AMD EPYC).", "CCSD(T) in a triple-zeta basis, and MP2 in a quadruple-zeta one, in the DFT code (5 atoms): 168 s on 8 vCPUs (AMD EPYC).", "CCSD(T) in a triple-zeta basis, and MP2 in a quadruple-zeta one, in the DFT code (4 atoms): 4 s on 4 vCPUs (AMD EPYC).", "PBE0-D3(BJ) single points of the two unrelaxed fragments, in the DFT code (5 atoms): 12 s on 4 vCPUs (AMD EPYC)."]}